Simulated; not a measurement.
{"formula": "CaYCuSe3", "space_group": "Cmcm", "property": "surface energy and band edges", "of": {"face": "(0 1 1)", "termination": "Cu, with Se at 0.49 Å beneath it as cut"}, "method": {"name": "r²SCAN on a slab, with HSE06 for the band edges that are marked so", "program": "dft", "known_error": "In our tests on ten faces, ionisation energies were on average 0.4 eV off in HSE06 and 0.8 in r²SCAN, and up to 1.1 and 1.7 too low (MgO), and seven faces' affinities 0.3 and 0.4 eV off on average, and up to 0.9 and 1.2; the surface energy is untested."}, "notes": ["The band edges are the crystal's own, and leave out the face's states in the gap.", "The cut isn't flat, but goes round some atoms.", "The cut breaks 5.9 Ca–Se (3.05 Å), 3.0 Cu–Se (2.43 Å) and 3.0 Y–Se (2.90 Å) bonds per nm², besides 5.9 Y–Cu (3.34 Å) and 3.0 Ca–Se (3.76 Å) contacts, for the two new faces together.", "The slab is bare and stoichiometric. A learned potential (PET-OMat) chose its cut and starting positions, from which r²SCAN relaxed it, with its middle held. A reconstruction may have been missed.", "The remaining notes are on the crystal's structure and ground state.", "r²SCAN puts Cu's and Ag's filled d levels too high, so such a compound's gap is typically 0.6 to 1.1 eV too narrow, and can close."], "caution": "Some of these results are doubtful; see the notes after them.", "values": {"surface_energy_J_per_m2": 0.49, "ionisation_energy_eV": 5.71, "electron_affinity_eV": 4.4, "ionisation_energy_hse06_eV": 6.14, "electron_affinity_hse06_eV": 4.31, "gap_at_face_eV": 0.54, "filled_surface_states_above_valence_top_eV": 0.77, "tensile_surface_stress_averaged_over_directions_N_per_m": 0.2, "outer_atoms_move_out_from_slab_middle_A": {"Cu": -0.32}}, "structure": {"cell": {"a": 3.994, "b": 13.166, "c": 10.63}, "sites": [["Ca", "4c", 0, 0.2432, 0.25], ["Y", "4a", 0, 0, 0], ["Cu", "4c", 0, 0.5245, 0.25], ["Se", "4c", 0, 0.9126, 0.25], ["Se", "8f", 0, 0.3579, 0.5735]], "relaxed_in": "r²SCAN", "starting_structure": "a calculated one, made by putting other elements into a structure from the Materials Project or the Crystallography Open Database and relaxing it with the learned potential PET-OMat", "slab": {"atoms": 60, "thickness_A": 20.7, "surface_cell": {"a": 3.99, "b": 16.92, "gamma": 90.0}}}, "ground_state": {"method": "r²SCAN", "program": "dft", "energy_above_hull_meV_per_atom": 0, "magnetic_order": "none"}, "notes_on_the_results": {"notes": ["The surface stress isn't converged with thickness: a thinner slab gives 0.0 N/m."]}, "run_times": {"this_property": ["The learned potential PET-OMat, first guess at the structure, which DFT may not use (12 atoms): 8 s on 4 vCPUs (AMD EPYC).", "The learned potential PET-OMat, screening and relaxations of candidate slabs, 3 runs (at most 128 atoms): from 34 s (1 face) to 6.2 min (14 faces) on 16 vCPUs (AMD EPYC), summing to 8.0 min.", "r²SCAN relaxation in a fixed cell, 3 runs (cell with vacuum): from 34 s (24 atoms, 10 k-points, 6 steps) to 67 s (24 atoms, 10 k-points, 5 steps) on 4 vCPUs (AMD EPYC 9R45), summing to 2.6 min.", "r²SCAN single point, 6 runs: from 20 s (12 atoms, 144 k-points) to 79 s (36 atoms, 16 k-points, cell with vacuum) on 4 vCPUs (AMD EPYC), summing to 4.3 min.", "r²SCAN relaxation in a fixed cell, 3 runs (cell with vacuum): from 57 s (36 atoms, 18 k-points, 5 steps) to 2.7 min (60 atoms, 12 k-points, 7 steps) on 16 vCPUs (Intel Xeon), summing to 5.6 min.", "r²SCAN single point, 4 runs: from 25 s (36 atoms, 24 k-points, cell with vacuum) to 95 s (60 atoms, 16 k-points, cell with vacuum) on 16 vCPUs (Intel Xeon), summing to 3.9 min.", "r²SCAN single point, 3 runs (cell with vacuum): from 74 s to 99 s (both of those: 24 atoms, 10 k-points) on 4 vCPUs (Intel Xeon), summing to 4.4 min.", "r²SCAN single point with band energies, 3 runs (bands at 21 k-points, cell with vacuum): from 71 s (36 atoms, 24 k-points) to 3.0 min (60 atoms, 16 k-points) on 16 vCPUs (Intel Xeon), summing to 6.8 min.", "r²SCAN single point with band energies, 2 runs (12 atoms, bands at 1 k-point): 19 s (24 k-points) and 26 s (81 k-points) on 4 vCPUs (Intel Xeon).", "HSE06 single point with band energies (12 atoms, 81 k-points, bands at 2 k-points): 58 s on 16 vCPUs (Intel Xeon).", "HSE06 single point, 3 runs (cell with vacuum): from 82 s to 3.3 min (both of those: 24 atoms, 10 k-points) on 16 vCPUs, summing to 6.3 min.", "Together these used 9.2 vCPU-hours.", "These runs were for 3 cuts of its faces together."]}}